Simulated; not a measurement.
{"formula": "Co4NiIr4", "space_group": "I4/mmm", "property": "magnetic moments under pressure", "method": {"name": "r²SCAN, from cells of slightly less and more volume with the shape and atoms relaxed, at 0 K", "program": "dft", "known_error": "In our tests of r²SCAN on three strongly magnetic metals, the net moment's fall with pressure was within 12% of the measured one in two of them, but three times too small in YFe₂, and in 29 crystals whose d ln m/d ln V was 1 or more, another meta-GGA found no magnetic order in half, and typically differed by a factor of two in the rest."}, "notes": ["The values leave out spin–orbit coupling.", "The remaining notes are on the crystal's structure and ground state.", "r²SCAN puts the magnetic metals Cr, Fe and Co too low in energy beside many of their compounds, so one that has been made can seem unstable, most of all where that element is among its competing phases.", "r²SCAN can give a metal moments that are too large, or that the real one lacks, and can choose the wrong order."], "caution": "Some of these results are doubtful; see the notes after them.", "values": {"log_moment_slope_with_log_volume": 1.05, "hydrostatic_bulk_modulus_GPa": 273}, "structure": {"cell": {"a": 7.821, "c": 3.654}, "sites": [["Co", "8i", 0.339, 0, 0], ["Ni", "2a", 0, 0, 0], ["Ir", "8h", 0.3348, 0.3348, 0]], "relaxed_in": "r²SCAN", "starting_structure": "a calculated one from the Alexandria database"}, "ground_state": {"method": "r²SCAN", "program": "dft", "energy_above_hull_meV_per_atom": 54, "magnetic_order": "antiferromagnetic"}, "notes_on_the_results": {"notes": ["With 2% less and more volume (steps of 0.02 in ln V), and the shape and atoms relaxed, in the same magnetic order, the pressure changes by +5.72 and −5.20 GPa, which is a bulk modulus of 273 GPa. Each 1% of volume changes a by 0.31% and c by 0.39%.", "The integral of the spin density's size, which is 0.98 μB per atom, changes by −2.17% when squeezed and by +2.04% when stretched, so d ln m/d ln V is 1.05.", "Its elastic constants didn't settle whether the structure is mechanically stable, and these results are for it with its symmetry kept."]}, "run_times": {"this_property": ["r²SCAN relaxation in a fixed cell, 5 runs (18 atoms, 400 k-points, spin-polarised): from 35 s (1 step) to 80 s (3 steps) on 16 vCPUs (Intel Xeon), summing to 5.3 min."]}}